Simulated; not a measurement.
{"formula": "NaCrS2", "space_group": "R-3m", "property": "phonon spectrum", "method": {"name": "harmonic phonons by finite displacements in r²SCAN", "program": "The DFT code for the forces and phonopy 4.13 for the interpolation, with our own scripts for the force constants and sums", "known_error": "In our tests of r²SCAN on magnetic insulators, mostly with a U, the highest optical frequency at Γ, without any longitudinal shift, was typically 1% from the measured one and at worst 35% (17 crystals), and the entropy, which lacks the spins' part, up to 22% too low (4)."}, "notes": ["The force constants are from frozen waves at 8 distinct wavevectors, on a superlattice that is at least 14 Å across.", "The LO–TO splitting is from Born charges and ε∞ found by perturbation theory with PBEsol+U, on the crystal as relaxed in PBEsol+U, with a U of 2.8 eV on Cr, so the longitudinal modes and the highest frequency are less sure than the rest.", "The optical frequencies at Γ are without the shift of the longitudinal modes.", "The sums over the modes are given whether or not the crystal survives to each temperature, and leave out anharmonicity, thermal expansion and the spins' part.", "An instability between the calculated wavevectors could be missed, as could a weak one to a uniform strain.", "The Debye temperature is that of a Debye spectrum with the same mean frequency, and can lie far from the usual one, which rests on the sound waves.", "The dispersion's lines are in the reciprocal axes of the conventional cell, and run from Γ up to the wave that doubles the primitive cell. A point with * is interpolated, which is least sure for the lowest branches, and can make a real mode imaginary. At ζ = 0 the longitudinal modes have their shift for that direction.", "Wavevectors q are in the reciprocal axes of the conventional cell.", "The remaining notes are on the crystal's structure and ground state.", "r²SCAN can choose the wrong magnetic order, or give one to a crystal that really has none."], "caution": "The crystal's structure or ground state is in some doubt; see the notes after the results.", "structure": {"cell": {"a": 3.578, "c": 19.336}, "sites": [["Na", "3a", 0, 0, 0], ["Cr", "3b", 0, 0, 0.5], ["S", "6c", 0, 0, 0.2336]], "relaxed_in": "r²SCAN", "starting_structure": "a measured one from the Crystallography Open Database"}, "values": {"has_imaginary_modes": false, "highest_frequency_cm-1": 362, "optical_frequencies_at_gamma_cm-1": [147, 147, 209, 250, 250, 296, 296, 315, 342], "highest_longitudinal_frequency_at_gamma_cm-1": 358, "frequencies_at_zone_boundary_cm-1": {"q = (0, 0, 3/2)": [63, 63, 106, 127, 127, 208, 254, 254, 296, 296, 334, 362], "q = (0, 1/2, 1)": [130, 135, 180, 182, 198, 242, 242, 253, 286, 299, 310, 324], "q = (1/2, 0, 1/2)": [139, 168, 169, 170, 190, 241, 251, 258, 281, 291, 314, 320]}, "dispersion_cm-1": {"(ζ, 0, 0)": {"ζ = 0": [0, 0, 0, 147, 152, 209, 250, 250, 296, 315, 342, 346], "ζ = 3/8*": [135, 147, 156, 169, 182, 227, 257, 269, 281, 287, 304, 342], "ζ = 3/4": [90, 98, 145, 157, 181, 209, 253, 276, 288, 296, 310, 337], "ζ = 9/8*": [76, 81, 104, 129, 151, 199, 255, 262, 292, 309, 327, 351], "ζ = 3/2": [130, 135, 180, 182, 198, 242, 242, 253, 286, 299, 310, 324]}, "(ζ, ζ, 0)": {"ζ = 0": [0, 0, 0, 147, 152, 209, 250, 250, 296, 315, 342, 346], "ζ = 1/6*": [98, 133, 153, 166, 185, 185, 262, 275, 286, 297, 308, 342], "ζ = 1/4": [135, 158, 172, 177, 206, 235, 253, 272, 282, 288, 306, 315], "ζ = 1/3*": [163, 164, 168, 177, 231, 233, 256, 259, 275, 301, 303, 304], "ζ = 1/2": [130, 135, 180, 182, 198, 242, 242, 253, 286, 299, 310, 324]}, "(0, 0, ζ)": {"ζ = 0": [0, 0, 0, 147, 147, 250, 250, 253, 296, 296, 315, 358], "ζ = 3/8*": [22, 22, 36, 144, 144, 246, 250, 250, 296, 296, 319, 358], "ζ = 3/4*": [42, 42, 69, 138, 138, 231, 252, 252, 296, 296, 326, 360], "ζ = 9/8*": [57, 57, 96, 130, 130, 215, 254, 254, 296, 296, 332, 361], "ζ = 3/2": [63, 63, 106, 127, 127, 208, 254, 254, 296, 296, 334, 362]}}, "density_of_states": {"bin_width_cm-1": 20, "percent_of_modes": [0, 0, 1, 1, 2, 3, 7, 10, 11, 7, 3, 4, 9, 8, 16, 10, 5, 3, 0]}, "mean_frequency_cm-1": 226, "mean_frequency_by_element_cm-1": {"Na": 170, "Cr": 231, "S": 253}, "debye_temperature_of_the_mean_frequency_K": 434, "widest_gap_cm-1": 0, "zero_point_energy_meV_per_atom": 42.1, "vibrational_free_energy_meV_per_atom": {"50 K": 42, "100 K": 40, "200 K": 28, "298 K": 6, "600 K": -103, "1000 K": -305}, "vibrational_entropy_J_per_K_mol_atoms": {"50 K": 1.2, "100 K": 6.0, "200 K": 17.2, "298 K": 25.6, "600 K": 42.1, "1000 K": 54.6}, "isochoric_heat_capacity_J_per_K_mol_atoms": {"50 K": 3.3, "100 K": 11.5, "200 K": 19.9, "298 K": 22.4, "600 K": 24.3, "1000 K": 24.7}, "isochoric_specific_heat_at_298_K_J_per_g_K": 0.645, "mean_on_site_force_constant_N_per_m": {"Na": 41, "Cr": 183, "S": 129}, "rms_displacement_along_one_axis_at_298_K_Å": {"Na": 0.117, "Cr": 0.074, "S": 0.081}, "rms_displacement_along_one_axis_at_0_K_Å": {"Na": 0.068, "Cr": 0.041, "S": 0.049}, "rms_displacement_by_axis_at_298_K_Å": {"Na": {"c": 0.111, "perpendicular to c": 0.12}, "Cr": {"c": 0.081, "perpendicular to c": 0.07}, "S": {"c": 0.084, "perpendicular to c": 0.079}}}, "ground_state": {"method": "r²SCAN", "program": "dft", "energy_above_hull_meV_per_atom": 0, "magnetic_order": "ferromagnetic", "kind_of_order_is_decided_in_this_method": false}, "notes_on_the_results": {"notes": ["The zone's boundary is listed only where a wave doubles the cell. The softest mode there has 51% of its kinetic energy on S and 49% on Cr, and moves the atoms mostly perpendicular to c.", "The spectrum has no gap wider than 6 cm⁻¹.", "The forces are those of its calculated ferromagnetic order at 0 K.", "The remaining notes are on the crystal's structure and ground state.", "The magnetic order is undecided, since the lowest states are too close to rank with confidence.", "The gap depends on the order: in r²SCAN and on the same k-points, another state, with opposed spins and no net moment, has a gap that is 0.19 eV wider.", "Without a U, the gap in r²SCAN of a compound with moments on an open d shell can be several times too narrow."]}, "run_times": {"this_property": ["r²SCAN single point, 7 runs (4 atoms, 512 k-points, spin-polarised): 10 to 29 s each on 4 vCPUs (AMD EPYC), summing to 3.0 min.", "r²SCAN single point, 27 runs (spin-polarised): from 14 s (8 atoms, 256 k-points) to 36 s (16 atoms, 128 k-points) on 16 vCPUs (AMD EPYC), summing to 10 min.", "PBEsol+U single point, 2 runs (4 atoms, spin-polarised): 5 s (196 k-points) and 8 s (578 k-points) on 4 vCPUs.", "PBEsol+U relaxation (4 atoms, 196 k-points, spin-polarised, 5 steps): 7 s on 4 vCPUs (AMD EPYC).", "PBEsol+U single point with band energies, 4 runs (4 atoms, 578 k-points, spin-polarised): from 5 s (bands at 15 k-points) to 8 s (bands at 100 k-points) on 4 vCPUs, summing to 24 s.", "PBEsol+U DFPT permittivity and Born charges with their ground state (4 atoms, 242 k-points, further k-points of its own for the field's response, spin-polarised): 20 s on 4 vCPUs (AMD EPYC).", "phonopy, phonon spectrum and thermal properties from given force constants (4 atoms): 2 s on 4 vCPUs (AMD EPYC).", "phonopy, phonon density of states from given force constants (4 atoms): 2 s on 4 vCPUs (AMD EPYC).", "phonopy, phonon dispersion from given force constants (4 atoms): 2 s on 4 vCPUs (AMD EPYC).", "Together these used 3.0 vCPU-hours."]}}